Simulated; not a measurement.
{"formula": "MgPd2In", "space_group": "Fm-3m", "property": "orbital make-up of the electronic states", "method": {"name": "r²SCAN, with Löwdin's projections of the states", "program": "our DFT code", "known_error": "In our tests on 61 crystals, our DFT code and VASP agreed within 0.05 eV on a centre and 1 point on a share nine times in ten, but another choice of orbitals often changes a share by 10 to 60% of itself, and typically moves a centre by 0.1 eV, or by 0.3 for an early metal's d and 0.7 for a metal's p."}, "notes": ["Our DFT code projects the states on free atoms' orbitals, made orthogonal by Löwdin's method, and our own script averages over energy, so counts and shares are approximate.", "A shell's centre is the mean energy of the middle 80% of its filled states, over all its element's atoms, and its marks are the means around their 10% and 90% points. Its count includes its share of the bonds, so a formally empty shell has one too.", "Energies are from the Fermi level, and states are counted down to −12 eV, or −17 for In 5s and In 5p. A shell may have gaps between its marks, so its centre is a mean and needn't be a level. Weight in a distant band can pull a mark far out, and the centre too.", "Densities of states are of both spins, and are converged to about 5%, except beside narrow peaks and in dips. Those at the Fermi level are averaged over about 0.1 eV, so beside a steep edge they take in its tail.", "The rest of the states lies in shells that aren't named, such as most elements' outer s, or in no orbital, as between the atoms. Most metals' empty p shells aren't projected on, so their neighbours' counts and shares take in part of that weight.", "These states are calculated without spin–orbit coupling, which would split In 5p."], "values": {"filled_shells": {"Pd 4d": {"electrons_per_atom": 9.5, "centre_eV": -3.22, "lower_mark_eV": -4.6, "upper_mark_eV": -2.0}, "In 5s": {"electrons_per_atom": 1.2, "centre_eV": -6.4, "lower_mark_eV": -8.1, "upper_mark_eV": -1.8}, "In 5p": {"electrons_per_atom": 2.5, "centre_eV": -3.27, "lower_mark_eV": -5.7, "upper_mark_eV": -0.4}}, "states_at_the_fermi_level_per_eV_per_atom": 0.35, "mean_states_per_eV_per_atom_in_ranges_from_the_fermi_level": {"−1.5 to 0 eV": 0.32, "−0.3 to 0 eV": 0.38, "0 to 0.3 eV": 0.34, "0 to 1.5 eV": 0.29}, "shares_at_the_fermi_level_percent": {"In 5p": 40, "Pd 4d": 33, "In 5s": 6, "the rest": 21}, "states_at_the_fermi_level_per_eV_per_atom_of_its_element": {"Pd 4d": 0.23, "In 5s": 0.081, "In 5p": 0.57}}, "structure": {"cell": {"a": 6.425}, "sites": [["Mg", "4a", 0, 0, 0], ["Pd", "8c", 0.25, 0.25, 0.25], ["In", "4b", 0.5, 0.5, 0.5]], "relaxed_in": "r²SCAN", "starting_structure": "a calculated one from the Open Quantum Materials Database"}, "ground_state": {"method": "r²SCAN", "program": "our DFT code", "energy_above_hull_meV_per_atom": 0, "magnetic_order": "none"}, "notes_on_the_results": {"notes": ["Within 1.5 eV of the Fermi level the density of states, per eV and atom and averaged over about 0.1 eV, is highest (0.55) at −0.65 eV. It stays above half of that from −0.83 to +0.83 eV. Within 1.5 eV of the Fermi level it is lowest (0.15) at −1.05 eV."]}, "run_times": {"this_property": ["Our DFT code, r²SCAN single point with density of states (4 atoms, 10×10×10 k-mesh, 18×18×18 k-mesh for the density of states): 6 s on 4 vCPUs (AMD EPYC)."]}}